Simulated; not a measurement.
{"formula": "CeCd2", "space_group": "P6/mmm", "property": "Bader charges", "method": {"name": "r²SCAN, with Bader's analysis of the density", "program": "our DFT code", "known_error": "In our tests on over 100 crystals, our DFT code's and VASP's mean charges of an element differed by 0.01 e in the median, and by about 0.3 e at most, in perchlorates, where our DFT code's match a calculation with all the electrons."}, "notes": ["A Bader charge is not an oxidation state: in a salt it's usually smaller, and in an alloy it also counts how the atoms share the space.", "Our own script averages the atoms' charges, and gives any maximum of the density on a bond between two like atoms of a non-metal or metalloid to those atoms.", "Electrons between the atoms, as in an electride, count as an atom's unless the density has a maximum there.", "The remaining notes are on the crystal's structure and ground state.", "r²SCAN leaves the 4f electron of trivalent Ce at the Fermi level, which can make an insulator a metal. A partly filled 4f shell has several states in r²SCAN, and a calculation can end in one that is up to 0.1 eV per atom above the lowest.", "r²SCAN can give a metal moments that are too large, or that the real one lacks, and can choose the wrong order."], "caution": "The crystal's structure or ground state is in some doubt; see the notes after the results.", "values": {"mean_charges_e": {"Ce": 1.14, "Cd": -0.57}, "mean_basin_volumes_Å3": {"Ce": 24.0, "Cd": 26.3}}, "structure": {"cell": {"a": 5.105, "c": 3.392}, "sites": [["Ce", "1a", 0, 0, 0], ["Cd", "2d", "1/3", "2/3", 0.5]], "relaxed_in": "r²SCAN", "starting_structure": "a calculated one from the Materials Project"}, "ground_state": {"method": "r²SCAN", "program": "our DFT code", "energy_above_hull_meV_per_atom": 0, "magnetic_order": "ferromagnetic", "kind_of_order_is_decided_in_this_method": false}, "notes_on_the_results": {"notes": ["The remaining notes are on the crystal's structure and ground state.", "Learned potentials relaxed some other structures of this formula and put them higher, and DFT didn't calculate them, so one may still be lower.", "The magnetic order is undecided, since no other order was obtained on this structure."]}, "run_times": {"this_property": ["Our DFT code, r²SCAN single point with Bader charges (12 atoms, 1,152 k-points, spin-polarised): 11 min on 16 vCPUs (Intel Xeon)."]}}